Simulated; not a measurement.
{"formula": "K5H4Br", "space_group": "R-3m", "property": "refractive index and optical absorption", "method": {"name": "r²SCAN+rVV10 by independent particles, moved to HSE06's gap, without excitons, local fields, phonons or spin–orbit coupling", "program": "dft", "known_error": "In our tests on 54 crystals with direct gaps over 1.2 eV, it missed the refractive index measured below the gap by 3% on average, while Abbe numbers were about a quarter too high, and absorption near the edge was often only half the measured."}, "notes": ["The onsets rest on HSE06's gap, which is too narrow in such halides, and leave out excitons, which lower a real edge and so take back part of that error. In our tests on five, that gap lay from 1.5 eV under the measured edge of absorption to 0.3 above it.", "The remaining notes are on the crystal's structure and ground state.", "The gap in r²SCAN+rVV10 is typically 20 to 30% too narrow, by our tests."], "values": {"refractive_index_at_long_wavelengths": 1.6, "electronic_permittivity": 2.56, "refractive_index_at_589_nm": 1.64, "refractive_index_at_589_nm_by_polarisation": {"across c": 1.63, "along c": 1.64}, "birefringence_at_long_wavelengths": 0.009, "birefringence_at_589_nm": 0.01, "abbe_number": 21, "onset_of_direct_absorption_at_1_per_μm_eV": 4.67, "onset_above_band_gap_eV": 0.04, "onset_of_direct_absorption_at_10_per_μm_eV": 4.72, "direct_absorption_at_589_nm_per_μm": 0, "efficiency_of_an_ideal_solar_cell_0.5_μm_thick_by_direct_absorption_percent": 0.0}, "structure": {"cell": {"a": 4.125, "c": 50.647}, "sites": [["K", "3a", 0, 0, 0], ["K", "6c", 0, 0, 0.2083], ["K", "6c", 0, 0, 0.3957], ["H", "6c", 0, 0, 0.0937], ["H", "6c", 0, 0, 0.3021], ["Br", "3b", 0, 0, 0.5]], "relaxed_in": "r²SCAN+rVV10", "starting_structure": "a calculated one from the Alexandria database"}, "ground_state": {"method": "r²SCAN+rVV10", "program": "dft", "energy_above_hull_meV_per_atom": 19, "magnetic_order": "none"}, "notes_on_the_results": {"notes": ["Every transition is moved up by 0.67 eV, which makes the least direct gap 4.67 eV, as in HSE06. The band gap in HSE06 is 4.63 eV, and without phonons nothing is absorbed between the two.", "The transition across r²SCAN+rVV10's least direct gap, at Γ, is allowed: its Kane energy 2|p|²/m is 2.72 eV, as a mean over polarisations (0.00 across c and 8.2 along c).", "Up to 12 eV, the mean ε₂, smoothed by 0.1 eV, has peaks of 3.3 at 6.5 eV, 2.5 at 8.8 eV and 1.7 at 10.9 eV."]}, "run_times": {"this_property": ["HSE06 single point with band energies (10 atoms, 25 k-points, bands at 3 k-points): 5 s on 16 vCPUs (AMD EPYC).", "r²SCAN+rVV10 single point with independent-particle optics (10 atoms, 100 k-points, 74 bands, k·p interpolation between the k-points): 19 s on 4 vCPUs (Intel Xeon).", "r²SCAN+rVV10 single point with independent-particle optics (10 atoms, 100 k-points, 1 k-point for the optics, 24 empty bands): 16 s on 4 vCPUs (Intel Xeon).", "Together these used 3.7 vCPU-minutes."]}}